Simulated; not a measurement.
{"series": "Core levels after adsorption of the hydrides of group 15 on bare β-Si₃N₄(0001)", "what_changes": "the element", "about": "These values are gathered from the members' own records, and the series may have further members that aren't given here. A pair of members is compared in the methods that have both. The methods disagree on it if two put it in opposite orders, each by more than any stated margin, and it's otherwise too close to tell if one is within that margin. Signs are counted likewise. A percentage is null where the mean size is within the margin. Agreement between methods doesn't show that they're right.", "quantities": [{"quantity": "shift of the named atom's line from the free molecule's, in eV", "methods_and_checks": ["Plane-wave PAW DFT in VASP 6.6.1, as the difference of total energies with and without a core hole, corrected on a surface for the hole's periodic images. Each functional takes the same structure, which r²SCAN+rVV10 in our DFT code relaxed, mostly from a learned potential's proposal. Each element's binding energies are tied to one measured line, so the functionals' agreement on their size shows little, and it's their changes between members that test them. The runs have a frozen core, and on our test molecules r²SCAN's 2p shifts of Al, Si, P and S were on average 6 to 7% larger than all-electron PySCF's, by up to 0.6 eV, and some metals' were off by as large a share or more. A small shift whose initial- and final-state parts nearly cancel can be off by a larger one. A member with unlike atoms of an element gives the sort that its note names. Unless the quantity names an element, that atom can be of another element from one member to the next, as the one that binds comes first. Outside metals each face has its own zero, its vacuum level, so a change of binding energy between faces includes that of their potentials, and spectra wouldn't show it as it stands. Members can differ in their site and coverage, and their own records have the known errors."], "members": [{"member": "NH3", "note": "1s of N in NH3, bonded to 3 H, and to Si of the surface; counted from free NH3's N bonded to 3 H; its sort is unchecked against measurements", "r²SCAN": 0.82, "HSE06": 0.85, "PBEsol": 0.76}, {"member": "PH3", "note": "2p3/2 of P in PH3, bonded to 3 H, and to Si of the surface; counted from free PH3's P bonded to 3 H; its sort is unchecked against measurements", "r²SCAN": 0.54, "HSE06": 0.6, "PBEsol": 0.4}, {"member": "AsH3", "note": "3d5/2 of As in AsH3, bonded to 3 H, and to Si of the surface; counted from free AsH3's As bonded to 3 H; its sort is unchecked against measurements", "r²SCAN": 0.32, "HSE06": 0.37, "PBEsol": 0.22}], "agreement": {"margin": 0.1, "all methods": {"on_each_member's_sign": {"agree": 3, "disagree": 0}, "on_each_pair's_order": {"agree": 3, "disagree": 0}}, "HSE06 against r²SCAN": {"on_each_member's_sign": {"agree": 3, "disagree": 0}, "on_each_pair's_order": {"agree": 3, "disagree": 0}, "mean_difference": 0.0467, "mean_absolute_difference_as_percent_of_the_mean_size": 8.3, "mean_absolute_difference_in_changes_between_members_as_percent_of_their_mean_size": 6.0}, "PBEsol against r²SCAN": {"on_each_member's_sign": {"agree": 3, "disagree": 0}, "on_each_pair's_order": {"agree": 3, "disagree": 0}, "mean_difference": -0.1, "mean_absolute_difference_as_percent_of_the_mean_size": 17.9, "mean_absolute_difference_in_changes_between_members_as_percent_of_their_mean_size": 16.0}}}, {"quantity": "shift from the substrate's own line, of a surface atom that the species has changed, in eV", "methods_and_checks": ["Plane-wave PAW DFT in VASP 6.6.1, as the difference of total energies with and without a core hole, corrected on a surface for the hole's periodic images. Each functional takes the same structure, which r²SCAN+rVV10 in our DFT code relaxed, mostly from a learned potential's proposal. Each element's binding energies are tied to one measured line, so the functionals' agreement on their size shows little, and it's their changes between members that test them. The runs have a frozen core, and on our test molecules r²SCAN's 2p shifts of Al, Si, P and S were on average 6 to 7% larger than all-electron PySCF's, by up to 0.6 eV, and some metals' were off by as large a share or more. A small shift whose initial- and final-state parts nearly cancel can be off by a larger one. A member with unlike atoms of an element gives the sort that its note names. Unless the quantity names an element, that atom can be of another element from one member to the next, as the one that binds comes first. Outside metals each face has its own zero, its vacuum level, so a change of binding energy between faces includes that of their potentials, and spectra wouldn't show it as it stands. Members can differ in their site and coverage, and their own records have the known errors."], "members": [{"member": "NH3", "note": "2p3/2 of surface Si bonded to 3 N, and to N of the species; its sort is unchecked against measurements", "r²SCAN": 0.12, "HSE06": 0.15, "PBEsol": 0.13}, {"member": "PH3", "note": "2p3/2 of surface Si bonded to 3 N, and to P of the species; its sort is unchecked against measurements", "r²SCAN": -0.07, "HSE06": -0.01, "PBEsol": -0.04}, {"member": "AsH3", "note": "2p3/2 of surface Si bonded to 3 N, and to As of the species; its sort is unchecked against measurements", "r²SCAN": -0.03, "HSE06": 0.02, "PBEsol": -0.01}], "agreement": {"margin": 0.1, "all methods": {"on_each_member's_sign": {"agree": 1, "disagree": 0, "too_close_to_tell": 2}, "on_each_pair's_order": {"agree": 2, "disagree": 0, "too_close_to_tell": 1}}, "HSE06 against r²SCAN": {"on_each_member's_sign": {"agree": 1, "disagree": 0, "too_close_to_tell": 2}, "on_each_pair's_order": {"agree": 2, "disagree": 0, "too_close_to_tell": 1}, "mean_difference": 0.0467, "mean_absolute_difference_as_percent_of_the_mean_size": null, "mean_absolute_difference_in_changes_between_members_as_percent_of_their_mean_size": 15.8}, "PBEsol against r²SCAN": {"on_each_member's_sign": {"agree": 1, "disagree": 0, "too_close_to_tell": 2}, "on_each_pair's_order": {"agree": 2, "disagree": 0, "too_close_to_tell": 1}, "mean_difference": 0.02, "mean_absolute_difference_as_percent_of_the_mean_size": null, "mean_absolute_difference_in_changes_between_members_as_percent_of_their_mean_size": 10.5}}}]}